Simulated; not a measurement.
{"formula": "Sc2HfNi9", "space_group": "P6_3/mmc", "property": "relaxed structure and formation energy", "method": {"name": "r²SCAN", "program": "dft", "known_error": "On magnetic metals in our tests, it missed measured formation enthalpies by 0.08 eV per atom and volumes by 2% on average. Its competing phases and elements may have used any of our builds. Put on one zero, their energies agreed within 0.13 meV per atom in nine of ten, but about one magnetic run in fifty ended in another state."}, "notes": ["A learned potential took the relaxation's first steps, and DFT finished it. No distortion of lower symmetry was looked for, except any that an order of spins or orbitals brings, so the crystal may be unstable against one.", "The values with spin–orbit coupling rest on a further run, with no atom moved and the spins started along c. All the others leave it out.", "The hull is built from a list of measured and predicted phases of these elements, in the same method. Most of those were relaxed by a learned potential and then loosely by DFT, which in a few left the potential's cell as it was.", "In our tests the cohesive energies of 22 transition metals missed by 0.4 eV per atom on average, and a compound carries its elements' errors in proportion.", "The states at the Fermi level are averaged over about 0.1 eV.", "A label such as Ni1 counts that element's sites, in the structure's order.", "The formation energy is relative to hcp Sc (ferromagnetic in r²SCAN, unlike the real metal; the moments lower that metal by about 40 meV per Sc atom), hcp Hf and ferromagnetic fcc Ni.", "Our list of phases has no other structure of this formula, so none was compared."], "caution": "Some of these results are doubtful; see the notes after them.", "values": {"formation_energy_eV_per_atom": -0.401, "energy_above_hull_meV_per_atom": 32, "cohesive_energy_eV_per_atom": 5.09, "band_gap_eV": 0.0, "states_at_fermi_level_per_eV_per_atom": 0.83, "unenhanced_sommerfeld_coefficient_mJ_per_K2_per_mol_of_atoms": 1.96, "density_g_per_cm3": 8.62, "volume_Å3_per_atom": 12.79, "magnetic_order": "ferromagnetic", "kind_of_order_is_decided_in_this_method": false, "net_moment_μB_per_formula_unit": 0.94, "formation_energy_with_spin_orbit_eV_per_atom": -0.401, "band_gap_with_spin_orbit_eV": 0.0, "states_at_fermi_level_with_spin_orbit_per_eV_per_atom": 0.86, "dimensions_of_bonding": 3, "is_polar": false, "nearest_neighbours_Å": {"Ni–Ni": 2.36, "Sc–Ni": 2.71, "Hf–Ni": 2.74}, "neighbours": {"Sc": "12 Ni (6 at 2.71, 3 at 2.82 and 3 at 2.95 Å), 3 Sc at 3.04 Å and 1 Hf at 3.27 Å", "Hf": "18 Ni (6 at 2.74 and 12 at 3.08 Å) and 2 Sc at 3.27 Å", "Ni1": "6 Ni at 2.40 Å and 6 Sc at 2.82 Å [icosahedron]", "Ni2": "9 Ni (6 at 2.40 and 3 at 2.74 Å) and 3 Hf at 2.74 Å", "Ni3": "9 Ni (6 at 2.39 and 3 at 2.74 Å) and 3 Hf at 2.74 Å", "Ni4": "7 Ni (2 at 2.36, 3 at 2.39 and 2 at 2.40 Å), 3 Sc (2 at 2.71 and 1 at 2.95 Å) and 2 Hf at 3.08 Å [icosahedron]"}, "lowest_mixture_of_other_formulas": [{"formula": "ScNi3", "space_group": "R-3m", "share_of_atoms": 0.667, "formation_energy_eV_per_atom": -0.401, "structure_is_by_analogy": true}, {"formula": "HfNi3", "space_group": "R-3m", "share_of_atoms": 0.333, "formation_energy_eV_per_atom": -0.498, "structure_is_from": "the Materials Project"}], "energy_above_that_mixture_meV_per_atom": 32}, "structure": {"cell": {"a": 4.752, "c": 15.704}, "sites": [["Sc", "4f", "1/3", "2/3", 0.0419], ["Hf", "2c", "1/3", "2/3", 0.25], ["Ni", "2a", 0, 0, 0], ["Ni", "2b", 0, 0, 0.25], ["Ni", "2d", "1/3", "2/3", 0.75], ["Ni", "12k", 0.1675, 0.335, 0.625]], "relaxed_in": "r²SCAN", "before_relaxation": {"source": "a calculated one from the Alexandria database", "space_group": "P6_3/mmc", "cell": {"a": 4.799, "c": 15.852}, "sites": [["Sc", "4f", "1/3", "2/3", 0.0416], ["Hf", "2c", "1/3", "2/3", 0.25], ["Ni", "2a", 0, 0, 0], ["Ni", "2b", 0, 0, 0.25], ["Ni", "2d", "1/3", "2/3", 0.75], ["Ni", "12k", 0.1676, 0.3352, 0.6247]]}}, "notes_on_the_results": {"notes": ["The relaxed crystal is itself among the listed phases, one from Alexandria.", "The magnetic order is undecided, since the lowest states are too close to rank with confidence. DFT often gives a metal weak moments that the real one lacks, so this one's may not be real."]}, "run_times": {"relaxation_and_ground_state": ["The learned potential PET-OMat, first guess at the structure, which DFT may not use (24 atoms): 14 s on 4 vCPUs (Intel Xeon).", "r²SCAN single point, 3 runs (24 atoms): from 42 s (192 k-points, light settings) to 76 s (50 k-points, spin-polarised) on 4 vCPUs (Intel Xeon), summing to 2.9 min.", "r²SCAN single point, 53 runs: from 15 s (24 atoms, 192 k-points, spin-polarised, light settings) to 7.5 min (48 atoms, 128 k-points, spin-polarised, light settings) on 16 vCPUs, summing to 2.0 h.", "r²SCAN relaxation, 2 runs (24 atoms): 23 s (192 k-points, 5 steps) and 35 s (484 k-points, 4 steps) on 16 vCPUs (Intel Xeon).", "r²SCAN single point with band energies (24 atoms, 484 k-points, bands at 90 k-points, spin-polarised): 4.1 min on 16 vCPUs (Intel Xeon).", "r²SCAN single point with density of states (24 atoms, 72 k-points, 576-point k-mesh for the density of states, spin-polarised): 43 s on 16 vCPUs (Intel Xeon).", "r²SCAN+SOC single point with density of states (24 atoms, 72 k-points, 576-point k-mesh for the density of states): 7.1 min on 16 vCPUs (Intel Xeon).", "Together these used 36 vCPU-hours."]}}